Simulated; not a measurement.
{"formula": "BaPuO3", "space_group": "Pm-3m", "property": "Bader charges", "method": {"name": "r²SCAN+U (U = 1 eV on Pu), with Bader's analysis of the density", "program": "our DFT code", "known_error": "In our tests on over 100 crystals, our DFT code's and VASP's mean charges of an element differed by 0.01 e in the median, and by about 0.3 e at most, in perchlorates, where our DFT code's match a calculation with all the electrons."}, "notes": ["A Bader charge is not an oxidation state: in a salt it's usually smaller, and in an alloy it also counts how the atoms share the space.", "Our own script averages the atoms' charges, and gives any maximum of the density on a bond between two like atoms of a non-metal or metalloid to those atoms.", "The values leave out spin–orbit coupling.", "The remaining notes are on the crystal's structure and ground state.", "A real form can lie above another if it is made at high pressure or temperature. DFT can also misrank two forms, as r²SCAN puts rutile above anatase, and hcp Co above bcc.", "With spin–orbit coupling a gap in r²SCAN+U is usually too narrow, so it needn't be nearer the real one than the gap without.", "r²SCAN+U can choose the wrong magnetic order, or give one to a crystal that really has none."], "caution": "The crystal's structure or ground state is in some doubt; see the notes after the results.", "structure": {"cell": {"a": 4.416}, "sites": [["Ba", "1a", 0, 0, 0], ["Pu", "1b", 0.5, 0.5, 0.5], ["O", "3c", 0, 0.5, 0.5]], "relaxed_in": "r²SCAN+U (U = 1 eV on Pu)", "starting_structure": "a calculated one from the Materials Project"}, "values": {"mean_charges_e": {"Ba": 1.6, "Pu": 2.39, "O": -1.33}, "mean_basin_volumes_Å3": {"Ba": 25.2, "Pu": 15.5, "O": 15.1}}, "ground_state": {"method": "r²SCAN+U", "program": "our DFT code", "energy_above_hull_meV_per_atom": 43, "magnetic_order": "antiferromagnetic"}, "notes_on_the_results": {"notes": ["The remaining notes are on the crystal's structure and ground state.", "The crystal lies 43 meV per atom above another structure of this formula, a measured one (COD 2107061) in space group Pnma.", "The ground state's moments on plutonium are the spins alone, without the orbital moments that spin–orbit coupling brings. The real moments on plutonium, and their order, may be quite different, or they may vanish.", "In rougher runs, whose k-points may differ, another magnetic order lies only 1.5 meV per Pu above the one that is given, and has a gap in r²SCAN+U that is about 0.3 eV narrower.", "An order of the f orbitals strains the crystal by up to 0.7%, which is averaged out in the structure that is given."]}, "run_times": {"this_property": ["Our DFT code, r²SCAN+U single point with Bader charges (10 atoms, 6×6×6 k-mesh, spin-polarised): 36 s on 4 vCPUs (AMD EPYC)."]}}